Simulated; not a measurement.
{"formula": "LiCa3SbO6", "space_group": "R-3c", "property": "lattice thermal conductivity", "of": {"temperature_K": 300}, "method": {"name": "the phonons' Boltzmann equation with three-phonon, four-phonon and isotope scattering, and wave-like tunnelling between branches, on forces from r²SCAN", "program": "The DFT code, phono3py 4.13 and FourPhonon 1.3, with our own scripts for the force constants", "known_error": "In our tests near 300 K, some in PBEsol, crystals that were too anharmonic for this method or had imaginary modes came out at 0.3 to 4 times the measured value."}, "notes": ["The crystal is taken as perfectly ordered, and any mixing of its elements on one kind of site, as in a solid solution, would usually lower the conductivity, and greatly if their masses differ widely.", "Wavevectors q are in the reciprocal axes of the conventional cell.", "The values leave out spin–orbit coupling.", "The remaining notes are on the crystal's structure and ground state.", "The gap in r²SCAN is typically 20 to 30% too narrow, by our tests."], "caution": "Some of these results are doubtful; see the notes after them.", "values": {"conductivity_W_per_m_K": null}, "structure": {"cell": {"a": 9.387, "c": 10.824}, "sites": [["Li", "6a", 0, 0, 0.25], ["Ca", "18e", 0.3458, 0, 0.25], ["Sb", "6b", 0, 0, 0], ["O", "36f", 0.0332, 0.1864, 0.3945]], "relaxed_in": "r²SCAN", "starting_structure": "a calculated one from the Materials Cloud three-dimensional crystals database, as copied in the data set Massive Atomic Diversity"}, "ground_state": {"method": "r²SCAN", "program": "dft", "energy_above_hull_meV_per_atom": 0, "magnetic_order": "none"}, "notes_on_the_results": {"notes": ["The conductivity isn't settled, since at 300 K the calculated widths of its phonons are on average 21.0% of their frequencies, counting none as over 100%, and we trust this perturbation theory only up to 8%. Without four-phonon scattering, whose calculated rates are unsure once they are so high, the mean width would be 8.1%. The fitted force constants give no imaginary phonon.", "The solution itself came to 1.50 W/(m K), as a mean over directions. That and the figures below may be far off, and count as no values. In our tests, crystals that were too anharmonic mostly came out at 0.4 to 0.9 times their measured conductivities, but CuI at 4 times. The force constants were fitted to the forces in 64 randomly displaced supercells, with Born charges found by perturbation theory with r²SCAN.", "By direction, the solution came to 1.34 W/(m K) in the plane of a and b, and 1.83 along c.", "The heat capacity is 2.65 MJ/(m³ K). In displacements as large as classical thermal motion's, the cubic forces are 16% of the harmonic ones. The strongest bonds set that figure, which says little of a loosely held atom. Over all the modes, most of which carry little heat, the phonons' widths are on average 21.0% of their frequencies, and would be 8.1% without four-phonon scattering. Four-phonon collisions make 35% of the scattering of those that carry the heat.", "Half of the heat is carried by phonons below 60 cm⁻¹, and nine tenths below 613, in a spectrum that reaches 726 and whose widest gap runs from 486 to 549. Half is carried by free paths of over 4.7 nm, in modes that hold 0.44% of the heat capacity. Half is carried by phonons that are faster than 3.2 km/s, and half by those that live longer than 1.2 ps. These medians follow whichever modes still carry the heat, so more scattering can raise them.", "By frequency, in steps of 100 cm⁻¹ from zero, the shares of the heat are 61, 9, 6, 5, 3, 5 and 12%. By branch, counted from the lowest at each wavevector, the first 6 carry 14, 30, 16, 1, 0 and 0%, and the other 60 together 38%.", "These are the 8 modes with the largest shares of the heat on this mesh of 375 wavevectors, each with its number of equivalent wavevectors, its frequency, speed and lifetime, and their joint share: branch 2 at q = (1/5, 0, 1/5), ×6, 42 cm⁻¹, 4.1 km/s, 9.1 ps, 7.9%; branch 2 at q = (1/5, 0, 0), ×6, 31 cm⁻¹, 3.6 km/s, 6.9 ps, 5.8%; branch 3 at q = (1/5, 0, 0), ×6, 51 cm⁻¹, 5.9 km/s, 2.5 ps, 5.8%; branch 2 at q = (0, 1/5, 1/5), ×6, 42 cm⁻¹, 3.9 km/s, 6.9 ps, 5.4%; branch 3 at q = (0, 0, 1/5), ×2, 44 cm⁻¹, 7.0 km/s, 5.3 ps, 4.3%; branch 1 at q = (1/5, 0, 0), ×6, 27 cm⁻¹, 3.2 km/s, 5.6 ps, 3.8%; branch 3 at q = (0, 1/5, 1/5), ×6, 64 cm⁻¹, 5.9 km/s, 1.6 ps, 2.9%; branch 2 at q = (1/5, 1/5, 1/5), ×12, 60 cm⁻¹, 3.8 km/s, 2.4 ps, 2.9%. The modes nearest Γ also stand for the longer waves that the mesh misses, so their shares, and those of the lowest frequencies, depend on the mesh. The four-phonon rates are sampled at random, so the lifetime and share of a mode that is scattered mostly that way can be far off.", "It would be 36% higher without four-phonon scattering, the same with one isotope of each element, and the same by relaxation times. Tunnelling between modes gives 52% of it, or 0.77 W/(m K), which is left out of the shares of the heat above. Our own correction for the longest sound waves, which phono3py's mesh samples poorly, gives 8% of the conductivity. In grains of 100 nm, whose walls scatter every phonon, it is 1.42 W/(m K), or 95% as much. That includes 0.77 W/(m K) of tunnelling, which was calculated again with the walls' scattering added to the modes' widths. Of the heat in those grains, tunnelling aside, half is carried below 66 cm⁻¹ and nine tenths below 624, and the lowest three branches carry 56%. With tunnelling, the conductivity within such a grain is 1.26 W/(m K) along a, 1.26 along b and 1.72 along c. Tunnelling isn't calculated again for the mean values without four-phonon scattering and with one isotope of each element, but is held at 0.77 W/(m K).", "By the fitted force constants, the lowest optical mode at Γ is 104 cm⁻¹, with 57% of its kinetic energy on O and 35% on Li; and the lowest mode of the waves that double the cell, at q = (0, 1/2, 1), is 22 cm⁻¹, with 85% of its kinetic energy on O and 11% on Ca. Under 40 cm⁻¹ the fit can be off by tens of cm⁻¹, and can hide a weak instability. A mode can be low because its atoms are heavy, so these shares needn't show which atom is held most loosely.", "At 300 K its phonons are strongly damped. Heat then also shifts their frequencies, which is left out, and can change the value by a third or more.", "In its harmonic spectrum, by frozen waves, a mode at Γ or on the zone's boundary is too soft, beside the calculation's noise, to be sure of its frequency or that it's real."]}, "run_times": {"this_property": ["Drawing of randomly displaced supercells: 2 s on 4 vCPUs (Intel Xeon).", "r²SCAN single point, 62 runs: from 8 s (88 atoms, 4 k-points) to 49 s (110 atoms, 2×2×2 k-mesh) on 16 vCPUs (AMD EPYC), summing to 15 min.", "r²SCAN single point, 6 runs (66 atoms, 4 k-points): 18 to 20 s each on 4 vCPUs (AMD EPYC), summing to 1.9 min.", "r²SCAN DFPT permittivity and Born charges with their ground state (22 atoms, 54 k-points, further k-points of its own for the field's response): 16 s on 16 vCPUs (AMD EPYC).", "phono3py and FourPhonon, phonon Boltzmann transport with three-phonon scattering and randomly sampled four-phonon processes, after a fit of force constants to given forces (22 atoms, 375 three-phonon q-points): 5.0 min on 16 vCPUs (AMD EPYC).", "Together these used 5.4 vCPU-hours."]}}